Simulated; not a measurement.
{"material": "Si/Si₀.₈₄₃₇₅Ge₀.₁₅₆₂₅ on Si₀.₅Ge₀.₅(001)", "family": "junctions of silicon, germanium and tin", "design": {"substrate": "Si0.5Ge0.5", "face": "001", "first": "Si", "second": "Si0.84375Ge0.15625"}, "junction": "Si/Si₀.₈₄₃₇₅Ge₀.₁₅₆₂₅ on Si₀.₅Ge₀.₅(001)", "substrate": "Si0.5Ge0.5", "face": "001", "method": "VASP. Each layer is strained to the substrate's lattice and relaxed in r²SCAN+rVV10. Its band edges are HSE06's, plus the shift that spin–orbit coupling gives the valence edge in r²SCAN. A superlattice of the two, relaxed in r²SCAN, lines them up. An alloy's conduction edge is the centre of its lowest unfolded valley. Its valence edge comes from the centre of its cell's three top levels, split again by the standard three-band formula, with its parents' calculated splitting under this strain and the cell's own strength of spin–orbit coupling.", "check_against_measurements": {"summary": "Against 19 measured junctions on (001), the barrier for holes missed by 0.10 eV on average, which passed narrowly. Most were measured by only one laboratory each, 17 have pure silicon as one side, and only three differ in tin, by up to 10%. The four barriers for electrons all join silicon to alloys with at most 35% germanium, so those in germanium-rich or tin alloys are unchecked, as are junctions of germanium with its tin alloys, the (110) face and the gaps.", "properties": {"barrier for holes": {"bar": "met", "least_change_taken_as_resolved": "0.2 eV"}, "barrier for electrons": {"bar": "missed, with only four measured junctions against the six needed, though those were 0.05 eV off on average", "least_change_taken_as_resolved": "0.2 eV"}}}, "limits": "The atoms are at rest and the interfaces abrupt. Each layer is taken as coherent and uniform, whether or not it could be grown so. This method's gaps are mostly too small, by up to about 0.3 eV in cubic III–V compounds, 0.5 in cubic II–VI ones and 0.9 in ZnO, so it can close a narrow gap that is really open. Against the centre of the top levels in cells of 256 atoms, in r²SCAN without spin–orbit coupling, an alloy's valence edge was mostly within 0.04 eV, but up to 0.12 too low in alloys of very unlike anions, whose highest, partly localised level lay up to 0.18 above it. The small cell also mixes the valleys, so the conduction edge can lie 0.3 eV above the cell's lowest level, and is then uncertain by about 0.1.", "definition": "A barrier is the step in energy that a carrier meets in passing from the first layer into the second, as the mean of the superlattice's two interfaces. For electrons it is the second layer's conduction edge less the first's, and for holes the first layer's valence edge less the second's.", "barriers_eV": {"HSE06": {"electrons": 0.127, "holes": -0.065}, "HSE06 with spin–orbit coupling": {"electrons": 0.127, "holes": -0.071}}, "alignment_as_calculated": "of type II, with electrons in the first layer and holes in the second, whose edges lie 0.72 eV apart, though its smaller barrier is near enough to zero for the method's error to change the type", "first_layer": {"material": "Si", "cell": "four atoms", "unstrained_a_by_Vegards_law_A": 5.432, "mean_strain_in_plane_percent": 2.01, "strain_along_growth_axis_percent": -1.54, "mean_tensile_stress_in_plane_GPa": 3.5, "mean_bond_lengths_A": {"Si–Si": 2.372}, "band_gap_eV": {"HSE06": 0.794, "HSE06 with spin–orbit coupling": 0.793}, "HSE06_valleys_above_conduction_edge_eV": {"Δ": [0.33, 0.33, -0.0], "X": [0.47, 0.47, 0.18], "L": [1.13, 1.13, 1.13, 1.13], "Γ": [2.26]}, "r2SCAN_splitting_of_top_two_valence_bands_eV": 0.239, "structure_before_relaxing": {"cell_A": [[3.918, 0.0, 0.0], [0.0, 3.918, 0.0], [0.0, 0.0, 5.332]], "symbols": ["Si", "Si", "Si", "Si"], "positions_A": [[0.0, 0.0, 0.666], [1.959, 0.0, 1.999], [1.959, 1.959, 3.332], [0.0, 1.959, 4.665]]}, "structure_after_relaxing": {"cell_A": [[3.918, 0.0, 0.0], [0.0, 3.918, 0.0], [0.0, 0.0, 5.348]], "symbols": ["Si", "Si", "Si", "Si"], "positions_A": [[-0.0, 0.0, 0.669], [1.959, -0.0, 2.006], [1.959, 1.959, 3.343], [0.0, 1.959, 4.68]]}}, "second_layer": {"material": "Si0.84375Ge0.15625", "cell": "one special quasirandom structure of 32 atoms", "unstrained_a_by_Vegards_law_A": 5.466, "mean_strain_in_plane_percent": 1.37, "strain_along_growth_axis_percent": -1.19, "mean_tensile_stress_in_plane_GPa": 2.5, "mean_bond_lengths_A": {"Ge–Ge": 2.448, "Si–Ge": 2.402, "Si–Si": 2.369}, "band_gap_eV": {"HSE06": 0.857, "HSE06 with spin–orbit coupling": 0.849}, "HSE06_valleys_above_conduction_edge_eV": {"Δ": [0.24, 0.24, 0.0], "X": [0.32, 0.32, 0.14], "L": [0.93, 0.93, 0.93, 0.94], "Γ": [2.2]}, "splitting_of_top_two_valence_bands_from_its_parents_under_this_strain_eV": 0.153, "small_cells_own_highest_level_above_the_valence_edge_eV": 0.002, "structure_before_relaxing": {"cell_A": [[7.836, 0.0, 0.0], [0.0, 7.836, 0.0], [0.0, 0.0, 10.793]], "symbols": ["Si", "Si", "Si", "Si", "Si", "Si", "Si", "Si", "Si", "Si", "Si", "Ge", "Si", "Si", "Si", "Ge", "Ge", "Si", "Si", "Si", "Si", "Si", "Si", "Si", "Si", "Ge", "Si", "Si", "Si", "Si", "Si", "Ge"], "positions_A": [[0.0, 0.0, 0.675], [1.959, 0.0, 2.024], [1.959, 1.959, 3.373], [0.0, 1.959, 4.722], [0.0, 0.0, 6.071], [1.959, 0.0, 7.42], [1.959, 1.959, 8.769], [0.0, 1.959, 10.118], [0.0, 3.918, 0.675], [1.959, 3.918, 2.024], [1.959, 5.877, 3.373], [0.0, 5.877, 4.722], [0.0, 3.918, 6.071], [1.959, 3.918, 7.42], [1.959, 5.877, 8.769], [0.0, 5.877, 10.118], [3.918, 0.0, 0.675], [5.877, 0.0, 2.024], [5.877, 1.959, 3.373], [3.918, 1.959, 4.722], [3.918, 0.0, 6.071], [5.877, 0.0, 7.42], [5.877, 1.959, 8.769], [3.918, 1.959, 10.118], [3.918, 3.918, 0.675], [5.877, 3.918, 2.024], [5.877, 5.877, 3.373], [3.918, 5.877, 4.722], [3.918, 3.918, 6.071], [5.877, 3.918, 7.42], [5.877, 5.877, 8.769], [3.918, 5.877, 10.118]]}, "structure_after_relaxing": {"cell_A": [[7.836, 0.0, 0.0], [0.0, 7.836, 0.0], [0.0, 0.0, 10.802]], "symbols": ["Si", "Si", "Si", "Si", "Si", "Si", "Si", "Si", "Si", "Si", "Si", "Ge", "Si", "Si", "Si", "Ge", "Ge", "Si", "Si", "Si", "Si", "Si", "Si", "Si", "Si", "Ge", "Si", "Si", "Si", "Si", "Si", "Ge"], "positions_A": [[0.001, 0.025, 0.696], [1.938, 0.01, 2.05], [1.956, 1.961, 3.391], [0.003, 1.959, 4.738], [0.003, 0.028, 6.097], [1.963, 0.011, 7.422], [1.959, 1.96, 8.773], [0.004, 1.957, 10.124], [0.024, 3.894, 0.675], [1.962, 3.906, 2.029], [1.979, 5.874, 3.359], [0.004, 5.878, 4.736], [-0.0, 3.891, 6.09], [1.959, 3.908, 7.415], [1.954, 5.877, 8.726], [0.004, 5.881, 10.122], [3.918, 0.03, 0.691], [5.898, 0.01, 2.052], [5.881, 1.937, 3.412], [3.915, 1.955, 4.731], [3.915, 0.004, 6.076], [5.874, 0.011, 7.423], [5.877, 1.964, 8.779], [3.914, 1.98, 10.103], [3.894, 3.889, 0.668], [5.874, 3.906, 2.03], [5.857, 5.897, 3.38], [3.915, 5.881, 4.728], [3.918, 3.914, 6.069], [5.877, 3.908, 7.416], [5.882, 5.874, 8.732], [3.914, 5.854, 10.099]]}}, "superlattice_before_relaxing": {"cell_A": [[7.836, 0.0, 0.0], [0.0, 7.836, 0.0], [0.0, 0.0, 32.248]], "symbols": ["Si", "Si", "Si", "Si", "Si", "Si", "Si", "Si", "Si", "Si", "Si", "Si", "Si", "Si", "Si", "Si", "Si", "Si", "Si", "Si", "Si", "Si", "Si", "Si", "Si", "Si", "Si", "Si", "Si", "Si", "Si", "Si", "Si", "Si", "Si", "Si", "Si", "Si", "Si", "Si", "Si", "Si", "Si", "Si", "Si", "Si", "Si", "Si", "Si", "Si", "Si", "Si", "Si", "Si", "Si", "Si", "Si", "Si", "Si", "Ge", "Si", "Si", "Si", "Ge", "Ge", "Si", "Si", "Si", "Si", "Si", "Si", "Si", "Si", "Ge", "Si", "Si", "Si", "Si", "Si", "Ge", "Si", "Si", "Si", "Si", "Si", "Si", "Si", "Ge", "Ge", "Si", "Si", "Si", "Si", "Ge", "Si", "Si"], "positions_A": [[0.0, 0.0, 0.669], [1.959, 0.0, 2.006], [1.959, 1.959, 3.343], [0.0, 1.959, 4.68], [0.0, 0.0, 6.017], [1.959, 0.0, 7.354], [1.959, 1.959, 8.691], [0.0, 1.959, 10.028], [0.0, 0.0, 11.365], [1.959, 0.0, 12.702], [1.959, 1.959, 14.039], [0.0, 1.959, 15.377], [0.0, 3.918, 0.669], [1.959, 3.918, 2.006], [1.959, 5.877, 3.343], [0.0, 5.877, 4.68], [0.0, 3.918, 6.017], [1.959, 3.918, 7.354], [1.959, 5.877, 8.691], [0.0, 5.877, 10.028], [0.0, 3.918, 11.365], [1.959, 3.918, 12.702], [1.959, 5.877, 14.039], [0.0, 5.877, 15.377], [3.918, 0.0, 0.669], [5.877, 0.0, 2.006], [5.877, 1.959, 3.343], [3.918, 1.959, 4.68], [3.918, 0.0, 6.017], [5.877, 0.0, 7.354], [5.877, 1.959, 8.691], [3.918, 1.959, 10.028], [3.918, 0.0, 11.365], [5.877, 0.0, 12.702], [5.877, 1.959, 14.039], [3.918, 1.959, 15.377], [3.918, 3.918, 0.669], [5.877, 3.918, 2.006], [5.877, 5.877, 3.343], [3.918, 5.877, 4.68], [3.918, 3.918, 6.017], [5.877, 3.918, 7.354], [5.877, 5.877, 8.691], [3.918, 5.877, 10.028], [3.918, 3.918, 11.365], [5.877, 3.918, 12.702], [5.877, 5.877, 14.039], [3.918, 5.877, 15.377], [0.001, 0.025, 16.741], [1.938, 0.01, 18.096], [1.956, 1.961, 19.436], [0.003, 1.959, 20.783], [0.003, 0.028, 22.142], [1.963, 0.011, 23.467], [1.959, 1.96, 24.818], [0.004, 1.957, 26.17], [0.024, 3.894, 16.72], [1.962, 3.906, 18.074], [1.979, 5.874, 19.404], [0.004, 5.878, 20.781], [7.836, 3.891, 22.135], [1.959, 3.908, 23.46], [1.954, 5.877, 24.771], [0.004, 5.881, 26.167], [3.918, 0.03, 16.736], [5.898, 0.01, 18.097], [5.881, 1.937, 19.457], [3.915, 1.955, 20.776], [3.915, 0.004, 22.121], [5.874, 0.011, 23.468], [5.877, 1.964, 24.824], [3.914, 1.98, 26.148], [3.894, 3.889, 16.713], [5.874, 3.906, 18.075], [5.857, 5.897, 19.425], [3.915, 5.881, 20.773], [3.918, 3.914, 22.114], [5.877, 3.908, 23.461], [5.882, 5.874, 24.777], [3.914, 5.854, 26.144], [0.001, 0.025, 27.543], [1.938, 0.01, 28.897], [1.956, 1.961, 30.238], [0.003, 1.959, 31.585], [0.024, 3.894, 27.522], [1.962, 3.906, 28.876], [1.979, 5.874, 30.206], [0.004, 5.878, 31.583], [3.918, 0.03, 27.538], [5.898, 0.01, 28.899], [5.881, 1.937, 30.259], [3.915, 1.955, 31.578], [3.894, 3.889, 27.515], [5.874, 3.906, 28.877], [5.857, 5.897, 30.227], [3.915, 5.881, 31.575]]}, "superlattice_after_relaxing": {"cell_A": [[7.836, 0.0, 0.0], [0.0, 7.836, 0.0], [0.0, 0.0, 32.248]], "symbols": ["Si", "Si", "Si", "Si", "Si", "Si", "Si", "Si", "Si", "Si", "Si", "Si", "Si", "Si", "Si", "Si", "Si", "Si", "Si", "Si", "Si", "Si", "Si", "Si", "Si", "Si", "Si", "Si", "Si", "Si", "Si", "Si", "Si", "Si", "Si", "Si", "Si", "Si", "Si", "Si", "Si", "Si", "Si", "Si", "Si", "Si", "Si", "Si", "Si", "Si", "Si", "Si", "Si", "Si", "Si", "Si", "Si", "Si", "Si", "Ge", "Si", "Si", "Si", "Ge", "Ge", "Si", "Si", "Si", "Si", "Si", "Si", "Si", "Si", "Ge", "Si", "Si", "Si", "Si", "Si", "Ge", "Si", "Si", "Si", "Si", "Si", "Si", "Si", "Ge", "Ge", "Si", "Si", "Si", "Si", "Ge", "Si", "Si"], "positions_A": [[0.006, 0.021, 0.693], [1.964, 0.002, 2.02], [1.964, 1.96, 3.353], [-0.0, 1.96, 4.683], [-0.0, -0.0, 6.019], [1.959, -0.0, 7.357], [1.959, 1.959, 8.694], [-0.001, 1.958, 10.028], [-0.002, 0.0, 11.366], [1.957, -0.001, 12.698], [1.952, 1.958, 14.031], [0.004, 1.956, 15.388], [0.0, 3.897, 0.694], [1.966, 3.916, 2.013], [1.961, 5.876, 3.349], [-0.001, 5.877, 4.682], [-0.0, 3.918, 6.02], [1.959, 3.918, 7.357], [1.959, 5.878, 8.694], [-0.001, 5.878, 10.028], [-0.0, 3.918, 11.362], [1.955, 3.92, 12.701], [1.954, 5.879, 14.037], [0.004, 5.88, 15.387], [3.913, -0.002, 0.669], [5.872, 0.002, 2.01], [5.873, 1.959, 3.35], [3.919, 1.959, 4.69], [3.918, -0.001, 6.022], [5.877, -0.0, 7.357], [5.877, 1.959, 8.693], [3.919, 1.959, 10.031], [3.92, 0.0, 11.368], [5.878, -0.001, 12.709], [5.884, 1.963, 14.041], [3.913, 1.979, 15.355], [3.918, 3.92, 0.66], [5.87, 3.916, 2.012], [5.876, 5.877, 3.345], [3.919, 5.877, 4.685], [3.919, 3.919, 6.023], [5.878, 3.918, 7.357], [5.877, 5.877, 8.693], [3.919, 5.877, 10.031], [3.918, 3.918, 11.369], [5.881, 3.92, 12.702], [5.882, 5.874, 14.047], [3.913, 5.859, 15.364], [0.001, 0.001, 16.737], [1.938, 0.003, 18.094], [1.956, 1.961, 19.429], [0.003, 1.958, 20.777], [0.003, 0.029, 22.14], [1.963, 0.011, 23.463], [1.959, 1.96, 24.814], [0.004, 1.957, 26.165], [0.024, 3.917, 16.715], [1.963, 3.913, 18.071], [1.98, 5.874, 19.409], [0.004, 5.878, 20.782], [7.836, 3.889, 22.132], [1.959, 3.907, 23.456], [1.954, 5.877, 24.767], [0.004, 5.88, 26.164], [3.917, 0.007, 16.727], [5.898, 0.003, 18.096], [5.88, 1.938, 19.45], [3.915, 1.955, 20.771], [3.915, 0.006, 22.118], [5.874, 0.011, 23.464], [5.877, 1.964, 24.82], [3.914, 1.98, 26.143], [3.893, 3.912, 16.705], [5.873, 3.913, 18.072], [5.856, 5.897, 19.43], [3.915, 5.881, 20.776], [3.918, 3.913, 22.112], [5.878, 3.907, 23.457], [5.882, 5.874, 24.773], [3.914, 5.854, 26.14], [0.001, 0.026, 27.54], [1.938, 0.012, 28.895], [1.955, 1.962, 30.238], [0.004, 1.96, 31.589], [0.024, 3.893, 27.518], [1.962, 3.905, 28.872], [1.98, 5.873, 30.198], [0.004, 5.876, 31.576], [3.918, 0.03, 27.535], [5.899, 0.012, 28.896], [5.881, 1.938, 30.26], [3.914, 1.954, 31.578], [3.894, 3.889, 27.512], [5.874, 3.905, 28.874], [5.857, 5.897, 30.22], [3.914, 5.882, 31.565]]}, "run_times": ["r²SCAN+rVV10 relaxation of a strained layer in VASP, 2 runs (4 to 32 atoms): 91 to 821 s each on 16 vCPUs (AMD EPYC, Intel Xeon).", "r²SCAN and HSE06 levels of a strained layer in VASP, 2 runs (4 to 32 atoms): 33 to 625 s each on 16 vCPUs (AMD EPYC, Intel Xeon).", "r²SCAN levels of a strained layer, without and with spin–orbit coupling, in VASP, 2 runs (4 to 32 atoms): 32 to 342 s each on 16 vCPUs (AMD EPYC, Intel Xeon).", "r²SCAN relaxation of the superlattice in VASP (96 atoms): 3,595 s on 60 vCPUs (AMD EPYC)."]}